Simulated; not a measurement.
{"formula": "Sc3RuZn8", "space_group": "P3m1", "property": "plasma frequency and Fermi velocity", "method": {"name": "r²SCAN", "program": "The DFT code and BoltzTraP2 26.3.1", "known_error": "In our tests on 28 metals, its plasma frequencies missed the measured ones by 13% in the median and were mostly too high, most of all in the magnets Fe and FeSn, at 1.7 and 2.6 times the measured."}, "notes": ["BoltzTraP2 interpolated the bands from 357 irreducible k-points. The sums over the Fermi surface are at 300 K, without spin–orbit coupling. The plasma frequency is Drude's, unscreened. All electrons are taken to have one mean free path λ, which isn't calculated. Correlations that make electrons heavier are left out."], "values": {"plasma_frequency_eV": 2.25, "rms_fermi_velocity_1e5_m_per_s": 2.27, "resistivity_times_mean_free_path_1e-16_ohm_m2": 24.2, "lowest_plasma_frequency_eV": 1.9, "highest_plasma_frequency_eV": 2.4, "resistivity_times_mean_free_path_along_best_axis_1e-16_ohm_m2": 21.6, "resistivity_times_mean_free_path_along_worst_axis_1e-16_ohm_m2": 31.8}, "structure": {"cell": {"a": 5.072, "c": 8.351}, "sites": [["Sc", "1a", 0, 0, 0], ["Sc", "1a", 0, 0, 0.3771], ["Sc", "1b", "1/3", "2/3", 0.5464], ["Ru", "1b", "1/3", "2/3", 0.8657], ["Zn", "1c", "2/3", "1/3", 0.4523], ["Zn", "1c", "2/3", "1/3", 0.9465], ["Zn", "3d", 0.4957, 0.5043, 0.1925], ["Zn", "3d", 0.8366, 0.1634, 0.7067]], "relaxed_in": "r²SCAN", "starting_structure": "a calculated one from the Alexandria database"}, "ground_state": {"method": "r²SCAN", "program": "dft", "energy_above_hull_meV_per_atom": 29, "magnetic_order": "none"}, "notes_on_the_results": {"notes": ["The plasma frequency is 2.40 eV in the ab plane and 1.90 along c, with a root mean square of 2.25. On their own k-mesh, these sums have 0.58 states per eV and atom at the Fermi level.", "The resistivity times λ is 21.6 × 10⁻¹⁶ Ω m² in the ab plane and 31.8 along c, with a harmonic mean of 24.2."]}, "run_times": {"this_property": ["r²SCAN single point with band energies (12 atoms, 288 k-points, bands at 54 k-points): 29 s on 4 vCPUs (AMD EPYC).", "r²SCAN single point with band energies, 4 runs (12 atoms, 288 k-points): from 16 s (bands at 147 k-points) to 37 s (bands at 320 k-points) on 16 vCPUs (AMD EPYC), summing to 1.8 min.", "BoltzTraP2, band interpolation and Boltzmann transport, 3 runs (12 atoms, 7 bands): from 3 s (54 irreducible k-points) to 4 s (357 irreducible k-points) on 4 vCPUs (AMD EPYC), summing to 10 s.", "Together these used 32 vCPU-minutes."]}}